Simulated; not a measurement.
{"formula": "ScWTcOs", "space_group": "F-43m", "property": "plasma frequency and Fermi velocity", "method": {"name": "r²SCAN", "program": "The DFT code and BoltzTraP2 26.3.1", "known_error": "In our tests on 28 metals, its plasma frequencies missed the measured ones by 13% in the median and were mostly too high, most of all in the magnets Fe and FeSn, at 1.7 and 2.6 times the measured."}, "notes": ["BoltzTraP2 interpolated the bands from 286 irreducible k-points. The sums over the Fermi surface are at 300 K, without spin–orbit coupling. The plasma frequency is Drude's, unscreened. All electrons are taken to have one mean free path λ, which isn't calculated. Correlations that make electrons heavier are left out."], "values": {"plasma_frequency_eV": 3.33, "rms_fermi_velocity_1e5_m_per_s": 6.11, "resistivity_times_mean_free_path_1e-16_ohm_m2": 28.8}, "structure": {"cell": {"a": 6.289}, "sites": [["Sc", "4a", 0, 0, 0], ["W", "4b", 0.5, 0.5, 0.5], ["Tc", "4c", 0.25, 0.25, 0.25], ["Os", "4d", 0.75, 0.75, 0.75]], "relaxed_in": "r²SCAN", "starting_structure": "a calculated one from the Open Quantum Materials Database"}, "ground_state": {"method": "r²SCAN", "program": "dft", "energy_above_hull_meV_per_atom": 0, "magnetic_order": "none"}, "notes_on_the_results": {"notes": ["On their own k-mesh, these sums have 0.18 states per eV and atom at the Fermi level."]}, "run_times": {"this_property": ["r²SCAN single point with band energies, 5 runs (4 atoms, 9×9×9 k-mesh): from 4 s (bands at 56 k-points) to 9 s (bands at 320 k-points) on 4 vCPUs (AMD EPYC), summing to 32 s.", "BoltzTraP2, band interpolation and Boltzmann transport, 3 runs (4 atoms, 3 bands): from 7 s (120 irreducible k-points) to 8 s (286 irreducible k-points) on 4 vCPUs (AMD EPYC), summing to 23 s.", "Together these used 3.7 vCPU-minutes."]}}